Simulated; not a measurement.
{"formula": "Ba2NiMnClF7", "space_group": "P2_1/m", "property": "lattice thermal conductivity", "of": {"temperature_K": 300}, "method": {"name": "harmonic phonons by finite displacements in r²SCAN+U", "program": "Our DFT code for the forces and phonopy 4.13 for the interpolation, with our own scripts for the force constants and sums", "known_error": "In our tests of r²SCAN, 11 of 136 crystals with a measured structure had an imaginary mode, and in 7 crystals whose lowest mode was at 20i to 73i cm⁻¹, VASP's lay within 9 cm⁻¹ of it."}, "notes": ["Wavevectors q are in the reciprocal axes of the conventional cell.", "The remaining notes are on the crystal's structure and ground state.", "In our tests on five chlorides and bromides, the gap in r²SCAN with a U was up to 1.5 eV too narrow. We have tested no fluoride, whose gap may be several eV too narrow.", "r²SCAN+U can choose the wrong magnetic order, or give one to a crystal that really has none."], "caution": "Some of these results are doubtful; see the notes after them.", "values": {"conductivity_W_per_m_K": null}, "structure": {"cell": {"a": 7.693, "b": 5.84, "c": 8.937, "beta": 106.12}, "sites": [["Ba", "2e", 0.1628, 0.25, 0.4072], ["Ba", "2e", 0.1984, 0.25, 0.9267], ["Ni", "2e", 0.6915, 0.25, 0.833], ["Mn", "2e", 0.6654, 0.25, 0.2676], ["Cl", "2e", 0.6185, 0.25, 0.5457], ["F", "2e", 0.7608, 0.25, 0.0668], ["F", "4f", 0.1387, 0.0033, 0.6526], ["F", "4f", 0.1244, 0.508, 0.1574], ["F", "4f", 0.5149, 0.0025, 0.8371]], "relaxed_in": "r²SCAN+U (U = 2.4 eV on Ni and 1.7 eV on Mn)", "starting_structure": "a measured one from the Crystallography Open Database"}, "ground_state": {"method": "r²SCAN+U", "program": "our DFT code", "energy_above_hull_meV_per_atom": 0, "magnetic_order": "ferrimagnetic", "kind_of_order_is_decided_in_this_method": false}, "notes_on_the_results": {"notes": ["No conductivity was calculated, since the Boltzmann equation needs every phonon to be real.", "There are imaginary modes at 2 of the 8 wavevectors that were calculated. The lowest calculated mode is 19i cm⁻¹ at q = (0, 0, 1/2). It has 89% of its kinetic energy on F. F moves furthest. So the crystal would probably distort at 0 K, unless zero-point motion prevents it. Heat can make such a structure stable, which harmonic phonons can't show.", "The remaining notes are on the crystal's structure and ground state.", "The magnetic order is undecided, since the lowest states are too close to rank with confidence."]}, "run_times": {"this_property": ["Our DFT code, r²SCAN+U single point, 182 runs (spin-polarised): from 21 s (24 atoms, 64 k-points) to 2.2 min (48 atoms, 32 k-points) on 16 vCPUs, summing to 3.2 h.", "Our DFT code, PBEsol+U single point (24 atoms, 24 k-points, spin-polarised): 24 s on 4 vCPUs (AMD EPYC).", "Our DFT code, PBEsol+U single point (24 atoms, 120 k-points, spin-polarised): 18 s on 16 vCPUs (AMD EPYC).", "Our DFT code, PBEsol+U relaxation (24 atoms, 24 k-points, spin-polarised, 6 steps): 14 s on 16 vCPUs (AMD EPYC).", "Our DFT code, PBEsol+U single point with band energies, 2 runs (24 atoms, 120 k-points, spin-polarised): 23 s (bands at 5 k-points) and 74 s (bands at 85 k-points) on 16 vCPUs (AMD EPYC).", "Our DFT code, PBEsol+U DFPT permittivity and Born charges with their ground state (24 atoms, 24 k-points, further k-points of its own for the field's response, spin-polarised): 58 s on 16 vCPUs (AMD EPYC).", "phonopy, phonon spectrum and thermal properties from given force constants (24 atoms): 8 s on 4 vCPUs (AMD EPYC).", "phonopy, phonon density of states from given force constants (24 atoms): 4 s on 4 vCPUs (AMD EPYC).", "Together these used 53 vCPU-hours."]}}